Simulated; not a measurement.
{"formula": "RaRuF6", "space_group": "R-3m", "property": "Mössbauer parameters", "of": {"nucleus": "99Ru"}, "method": {"name": "r²SCAN", "program": "dft", "known_error": "In our tests its isomer shifts missed 11 measured ones by 0.06 mm/s on average, of a range of 1.9."}, "notes": ["The parameters are for atoms at rest. Velocities are for the γ ray of 89.4 keV. The coupling is eQVzz, for the excited level's tabulated quadrupole moment Q of +231 mb (Stone, IAEA, INDC(NDS)-0833, 2021).", "The hyperfine field rests on the calculated magnetic order, leaves out its orbital and dipolar parts, which can be as large, and isn't given as a value. In our tests on two oxides, with parallel spins, it was 0.9 and 2.9 times the measured one.", "The isomer shift is against Ru metal, from the density at the nucleus by a straight line that is fitted to the measured shifts of 11 sites. Four of those are complex ions, which we calculated in salts of our own choice. We haven't compared this nucleus's calculated couplings with measured ones.", "The gradients are those of the magnetic state, whose order, uneven filling of the orbitals or slight distortion can give a site a gradient or an asymmetry that the structure's symmetry forbids.", "The gradient at Ru depends on how its open d shell is filled, which spin–orbit coupling, left out here, can change. In our tests on four salts of Fe with nearly degenerate d orbitals, the splittings were mostly 1.6 to 3 times too large.", "The remaining notes are on the crystal's structure and ground state.", "Nearly all the compounds of Ra from which the hull is built are copies of like elements' compounds, so a missing competing phase is likelier than usual.", "The magnetic orders were compared without spin–orbit coupling, which is strong on Ru, and can change which is lowest.", "r²SCAN can choose the wrong magnetic order, or give one to a crystal that really has none."], "caution": "The crystal's structure or ground state is in some doubt; see the notes after the results.", "values": {"sites": {"Ru": {"isomer_shift_mm_per_s": -0.32, "quadrupole_coupling_mm_per_s": -2.07, "Vzz_1e21_V_per_m2": -26.8, "asymmetry": 0.07, "Vzz_axis": "along c", "contact_hyperfine_field_T": null}}}, "structure": {"cell": {"a": 7.645, "c": 7.303}, "sites": [["Ra", "3a", 0, 0, 0], ["Ru", "3b", 0, 0, 0.5], ["F", "18h", 0.1174, 0.8826, 0.6554]], "relaxed_in": "r²SCAN", "starting_structure": "a guess, made by putting other elements into another crystal's structure, with its cell estimated from like compounds, by learned potentials and a fit to DFT's volumes"}, "ground_state": {"method": "r²SCAN", "program": "dft", "energy_above_hull_meV_per_atom": 0, "magnetic_order": "antiferromagnetic", "kind_of_order_is_decided_in_this_method": false}, "notes_on_the_results": {"notes": ["At Ru the calculation gives a contact hyperfine field of size 41.1 T.", "By Löwdin's projections, Ru's d orbitals hold 5.87 electrons, and dxy + dx²−y² − (dxz + dyz)/2 − dz² is −0.66, with z along the axis of Vzz. These counts move charge from anions to cations, so they compare only between sites with like neighbours, and to about 0.03 electron. A positive imbalance makes Vzz more positive, but uneven p orbitals, which aren't counted, often outweigh it.", "The remaining notes are on the crystal's structure and ground state.", "The magnetic order is undecided, since the lowest states are too close to rank with confidence.", "Without a U, the gap in r²SCAN of a compound with moments on an open d shell can be several times too narrow."]}, "run_times": {"this_property": ["r²SCAN single point with electric field gradients (16 atoms, 250 k-points, spin-polarised): 25 s on 16 vCPUs (Intel Xeon).", "r²SCAN single point (16 atoms, 250 k-points, spin-polarised): 46 s on 16 vCPUs (Intel Xeon).", "Together these used 19 vCPU-minutes."]}}